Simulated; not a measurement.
{"series": "Ions by the loss of F from MF(CO)2, in the gas", "what_changes": "the central atom, M", "about": "These values are gathered from the members' own records, and the series may have further members that aren't given here. A pair of members is compared in the methods that have both. The methods disagree on it if two put it in opposite orders, each by more than any stated margin, and it's otherwise too close to tell if one is within that margin. Signs are counted likewise. A percentage is null where the mean size is within the margin. Agreement between methods doesn't show that they're right.", "quantities": [{"quantity": "the threshold at 0 K of dissociative attachment, with the electron on what is lost, in eV", "methods_and_checks": ["A threshold is the least energy that an electron has to bring for the parts at rest, with no barrier or resonance calculated, and a negative one means that the step gives out energy. Single points in PySCF, in a triple-zeta basis with diffuse functions (quadruple zeta for CCSD(T)), on ωB97X-D3(BJ) structures, with a shared spin–orbit shift and, unless the value is vertical, zero-point energy. A member may never have been made. Each ion has the lowest form that any start reached. Other isomers weren't searched for, and may lie lower. Thresholds of attachment aren't checked against measurements."], "members": [{"member": "e⁻ + FeF(CO)2 → Fe(CO)2 + F⁻", "note": "The methods disagree on the spin of FeF(CO)2: the doublet is lower in r²SCAN-D4 and B2GP-PLYP-D3(BJ), by up to 0.37 eV. The relaxed FeF(CO)2 is taken as the quartet in every method. The double hybrid lies 0.93 eV outside the other functionals' range for this value. Either side may be wrong, as where one determinant describes a species badly. Its own record has more doubts.", "ωB97M-V": 1.76, "PBE0-D3(BJ)": 1.79, "r²SCAN-D4": 1.97, "B2GP-PLYP-D3(BJ)": 0.83, "CCSD(T)": 1.55}, {"member": "e⁻ + RuF(CO)2 → Ru(CO)2 + F⁻", "ωB97M-V": 1.52, "PBE0-D3(BJ)": 1.56, "r²SCAN-D4": 1.71, "B2GP-PLYP-D3(BJ)": 1.22, "CCSD(T)": 1.37}, {"member": "e⁻ + CoF(CO)2 → Co(CO)2 + F⁻", "note": "The double hybrid lies 1.16 eV outside the other functionals' range for this value. Either side may be wrong, as where one determinant describes a species badly. In the reference determinant of B2GP-PLYP-D3(BJ), CoF(CO)2 is a mixture of spins (⟨S²⟩ is 2.24, against 2.00 for a pure triplet), which makes B2GP-PLYP-D3(BJ) less sure. Its own record has more doubts.", "ωB97M-V": 1.36, "PBE0-D3(BJ)": 1.37, "r²SCAN-D4": 1.42, "B2GP-PLYP-D3(BJ)": 0.2, "CCSD(T)": 1.15}, {"member": "e⁻ + RhF(CO)2 → Rh(CO)2 + F⁻", "ωB97M-V": 1.05, "PBE0-D3(BJ)": 1.08, "r²SCAN-D4": 1.29, "B2GP-PLYP-D3(BJ)": 0.98, "CCSD(T)": 1.15}, {"member": "e⁻ + IrF(CO)2 → Ir(CO)2 + F⁻", "ωB97M-V": 1.2, "PBE0-D3(BJ)": 1.46, "r²SCAN-D4": 1.7, "B2GP-PLYP-D3(BJ)": 1.38, "CCSD(T)": 1.38}], "agreement": {"margin": 0.05, "all methods": {"on_each_member's_sign": {"agree": 5, "disagree": 0}, "on_each_pair's_order": {"agree": 4, "disagree": 6}}, "PBE0-D3(BJ) against ωB97M-V": {"on_each_member's_sign": {"agree": 5, "disagree": 0}, "on_each_pair's_order": {"agree": 9, "disagree": 1}, "mean_difference": 0.074, "mean_absolute_difference_as_percent_of_the_mean_size": 5.4, "mean_absolute_difference_in_changes_between_members_as_percent_of_their_mean_size": 29.3}, "r²SCAN-D4 against ωB97M-V": {"on_each_member's_sign": {"agree": 5, "disagree": 0}, "on_each_pair's_order": {"agree": 8, "disagree": 1, "too_close_to_tell": 1}, "mean_difference": 0.24, "mean_absolute_difference_as_percent_of_the_mean_size": 17.4, "mean_absolute_difference_in_changes_between_members_as_percent_of_their_mean_size": 53.4}, "B2GP-PLYP-D3(BJ) against ωB97M-V": {"on_each_member's_sign": {"agree": 5, "disagree": 0}, "on_each_pair's_order": {"agree": 4, "disagree": 6}, "mean_difference": -0.456, "mean_absolute_difference_as_percent_of_the_mean_size": 38.3, "mean_absolute_difference_in_changes_between_members_as_percent_of_their_mean_size": 203.4}, "CCSD(T) against ωB97M-V": {"on_each_member's_sign": {"agree": 5, "disagree": 0}, "on_each_pair's_order": {"agree": 7, "disagree": 1, "too_close_to_tell": 2}, "mean_difference": -0.058, "mean_absolute_difference_as_percent_of_the_mean_size": 12.3, "mean_absolute_difference_in_changes_between_members_as_percent_of_their_mean_size": 62.6}}}, {"quantity": "the threshold at 0 K of dissociative ionisation, in eV", "methods_and_checks": ["A threshold is the least energy that an electron has to bring for the parts at rest, with no barrier or resonance calculated, and a negative one means that the step gives out energy. Single points in PySCF, in a triple-zeta basis with diffuse functions (quadruple zeta for CCSD(T)), on ωB97X-D3(BJ) structures, with a shared spin–orbit shift and, unless the value is vertical, zero-point energy. A member may never have been made. Each ion has the lowest form that any start reached. Other isomers weren't searched for, and may lie lower. The check that follows covers only the members that are marked as within it. On 16 measured thresholds of dissociative ionisation (of halomethanes, three hydrides and three carbonyls), ωB97M-V is off by a mean of 0.25 eV (2.1%), which passes the limit of 3% that was set beforehand, as do its trends."], "members": [{"member": "e⁻ + FeF(CO)2 → Fe(CO)2⁺ + F + 2 e⁻", "note": "The methods disagree on the spin of FeF(CO)2: the doublet is lower in r²SCAN-D4 and B2GP-PLYP-D3(BJ), by up to 0.37 eV. The relaxed FeF(CO)2 is taken as the quartet in every method. In the reference determinant of CCSD(T), FeF(CO)2 is a mixture of spins (⟨S²⟩ is 4.07, against 3.75 for a pure quartet), which makes CCSD(T) and B2GP-PLYP-D3(BJ) less sure.", "ωB97M-V": 11.38, "PBE0-D3(BJ)": 11.42, "r²SCAN-D4": 11.9, "B2GP-PLYP-D3(BJ)": 11.01, "CCSD(T)": 11.54}, {"member": "e⁻ + RuF(CO)2 → Ru(CO)2⁺ + F + 2 e⁻", "ωB97M-V": 12.07, "PBE0-D3(BJ)": 12.23, "r²SCAN-D4": 12.6, "B2GP-PLYP-D3(BJ)": 12.39, "CCSD(T)": 12.34}, {"member": "e⁻ + CoF(CO)2 → Co(CO)2⁺ + F + 2 e⁻", "note": "In the reference determinant of B2GP-PLYP-D3(BJ), CoF(CO)2 is a mixture of spins (⟨S²⟩ is 2.24, against 2.00 for a pure triplet), which makes B2GP-PLYP-D3(BJ) less sure.", "ωB97M-V": 11.35, "PBE0-D3(BJ)": 11.45, "r²SCAN-D4": 12.04, "B2GP-PLYP-D3(BJ)": 11.3, "CCSD(T)": 11.64}, {"member": "e⁻ + RhF(CO)2 → Rh(CO)2⁺ + F + 2 e⁻", "note": "The methods disagree on the spin of Rh(CO)2⁺: the triplet is lower in ωB97M-V, by up to 0.08 eV. The relaxed Rh(CO)2⁺ is taken as the singlet in every method.", "ωB97M-V": 12.04, "PBE0-D3(BJ)": 12.16, "r²SCAN-D4": 12.58, "B2GP-PLYP-D3(BJ)": 12.32, "CCSD(T)": 12.27}, {"member": "e⁻ + IrF(CO)2 → Ir(CO)2⁺ + F + 2 e⁻", "note": "The triplet of Ir(CO)2⁺ lies too close to its singlet to be sure of its spin.", "ωB97M-V": 13.02, "PBE0-D3(BJ)": 13.13, "r²SCAN-D4": 13.5, "B2GP-PLYP-D3(BJ)": 13.26, "CCSD(T)": 13.17}], "agreement": {"margin": 0.05, "all methods": {"on_each_member's_sign": {"agree": 5, "disagree": 0}, "on_each_pair's_order": {"agree": 8, "disagree": 0, "too_close_to_tell": 2}}, "PBE0-D3(BJ) against ωB97M-V": {"on_each_member's_sign": {"agree": 5, "disagree": 0}, "on_each_pair's_order": {"agree": 8, "disagree": 0, "too_close_to_tell": 2}, "mean_difference": 0.106, "mean_absolute_difference_as_percent_of_the_mean_size": 0.9, "mean_absolute_difference_in_changes_between_members_as_percent_of_their_mean_size": 6.5}, "r²SCAN-D4 against ωB97M-V": {"on_each_member's_sign": {"agree": 5, "disagree": 0}, "on_each_pair's_order": {"agree": 8, "disagree": 0, "too_close_to_tell": 2}, "mean_difference": 0.552, "mean_absolute_difference_as_percent_of_the_mean_size": 4.6, "mean_absolute_difference_in_changes_between_members_as_percent_of_their_mean_size": 10.9}, "B2GP-PLYP-D3(BJ) against ωB97M-V": {"on_each_member's_sign": {"agree": 5, "disagree": 0}, "on_each_pair's_order": {"agree": 8, "disagree": 0, "too_close_to_tell": 2}, "mean_difference": 0.084, "mean_absolute_difference_as_percent_of_the_mean_size": 2.1, "mean_absolute_difference_in_changes_between_members_as_percent_of_their_mean_size": 42.4}, "CCSD(T) against ωB97M-V": {"on_each_member's_sign": {"agree": 5, "disagree": 0}, "on_each_pair's_order": {"agree": 8, "disagree": 0, "too_close_to_tell": 2}, "mean_difference": 0.22, "mean_absolute_difference_as_percent_of_the_mean_size": 1.8, "mean_absolute_difference_in_changes_between_members_as_percent_of_their_mean_size": 9.7}}}, {"quantity": "the threshold at 0 K of dissociative attachment, with the electron on what remains, in eV", "methods_and_checks": ["A threshold is the least energy that an electron has to bring for the parts at rest, with no barrier or resonance calculated, and a negative one means that the step gives out energy. Single points in PySCF, in a triple-zeta basis with diffuse functions (quadruple zeta for CCSD(T)), on ωB97X-D3(BJ) structures, with a shared spin–orbit shift and, unless the value is vertical, zero-point energy. A member may never have been made. Each ion has the lowest form that any start reached. Other isomers weren't searched for, and may lie lower. Thresholds of attachment aren't checked against measurements."], "members": [{"member": "e⁻ + FeF(CO)2 → Fe(CO)2⁻ + F", "note": "The methods disagree on the spin of FeF(CO)2: the doublet is lower in r²SCAN-D4 and B2GP-PLYP-D3(BJ), by up to 0.37 eV. The relaxed FeF(CO)2 is taken as the quartet in every method. The methods disagree on the spin of Fe(CO)2⁻: the quartet is lower in r²SCAN-D4, by up to 0.31 eV. The relaxed Fe(CO)2⁻ is taken as the doublet in every method. Its own record has more doubts.", "ωB97M-V": 4.23, "PBE0-D3(BJ)": 3.98, "r²SCAN-D4": 4.03, "B2GP-PLYP-D3(BJ)": 4.03, "CCSD(T)": 4.06}, {"member": "e⁻ + RuF(CO)2 → Ru(CO)2⁻ + F", "ωB97M-V": 3.68, "PBE0-D3(BJ)": 3.41, "r²SCAN-D4": 3.5, "B2GP-PLYP-D3(BJ)": 3.19, "CCSD(T)": 3.39}, {"member": "e⁻ + CoF(CO)2 → Co(CO)2⁻ + F", "note": "The methods disagree on the spin of Co(CO)2⁻: the triplet is lower in B2GP-PLYP-D3(BJ), by up to 0.11 eV. The relaxed Co(CO)2⁻ is taken as the singlet in every method. In the reference determinant of B2GP-PLYP-D3(BJ), CoF(CO)2 is a mixture of spins (⟨S²⟩ is 2.24, against 2.00 for a pure triplet), which makes B2GP-PLYP-D3(BJ) less sure. Its own record has more doubts.", "ωB97M-V": 4.0, "PBE0-D3(BJ)": 3.72, "r²SCAN-D4": 3.67, "B2GP-PLYP-D3(BJ)": 4.01, "CCSD(T)": 3.87}, {"member": "e⁻ + RhF(CO)2 → Rh(CO)2⁻ + F", "ωB97M-V": 2.57, "PBE0-D3(BJ)": 2.29, "r²SCAN-D4": 2.35, "B2GP-PLYP-D3(BJ)": 1.81, "CCSD(T)": 2.26}, {"member": "e⁻ + IrF(CO)2 → Ir(CO)2⁻ + F", "ωB97M-V": 2.91, "PBE0-D3(BJ)": 2.64, "r²SCAN-D4": 2.73, "B2GP-PLYP-D3(BJ)": 2.36, "CCSD(T)": 2.58}], "agreement": {"margin": 0.05, "all methods": {"on_each_member's_sign": {"agree": 5, "disagree": 0}, "on_each_pair's_order": {"agree": 9, "disagree": 0, "too_close_to_tell": 1}}, "PBE0-D3(BJ) against ωB97M-V": {"on_each_member's_sign": {"agree": 5, "disagree": 0}, "on_each_pair's_order": {"agree": 10, "disagree": 0}, "mean_difference": -0.27, "mean_absolute_difference_as_percent_of_the_mean_size": 7.8, "mean_absolute_difference_in_changes_between_members_as_percent_of_their_mean_size": 1.6}, "r²SCAN-D4 against ωB97M-V": {"on_each_member's_sign": {"agree": 5, "disagree": 0}, "on_each_pair's_order": {"agree": 10, "disagree": 0}, "mean_difference": -0.222, "mean_absolute_difference_as_percent_of_the_mean_size": 6.4, "mean_absolute_difference_in_changes_between_members_as_percent_of_their_mean_size": 7.7}, "B2GP-PLYP-D3(BJ) against ωB97M-V": {"on_each_member's_sign": {"agree": 5, "disagree": 0}, "on_each_pair's_order": {"agree": 9, "disagree": 0, "too_close_to_tell": 1}, "mean_difference": -0.398, "mean_absolute_difference_as_percent_of_the_mean_size": 11.6, "mean_absolute_difference_in_changes_between_members_as_percent_of_their_mean_size": 42.9}, "CCSD(T) against ωB97M-V": {"on_each_member's_sign": {"agree": 5, "disagree": 0}, "on_each_pair's_order": {"agree": 10, "disagree": 0}, "mean_difference": -0.246, "mean_absolute_difference_as_percent_of_the_mean_size": 7.1, "mean_absolute_difference_in_changes_between_members_as_percent_of_their_mean_size": 12.2}}}]}